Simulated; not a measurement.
{"formula": "Sn2GeAsP2", "space_group": "Fmm2", "property": "electric field gradients and quadrupole couplings", "method": {"name": "r²SCAN", "program": "dft", "known_error": "In our tests on 74 crystals, 83 quadrupole couplings of various elements lay typically 10% from the measured ones, and within 25% four times in five, though small ones can be far off."}, "notes": ["The gradients are for atoms at rest. Vzz is the tensor's principal value of largest size. A coupling is the size of eQVzz/h, for the isotope's tabulated quadrupole moment Q (Stone, IAEA, INDC(NDS)-0833, 2021).", "Spin–orbit coupling is left out, which can move the gradients at and beside Sn. In our tests it moved some heavy elements' by next to nothing, and Bi's in Bi₂Se₃ by over half."], "caution": "Some of these results are doubtful; see the notes after them.", "values": {"sites": {"Sn": {"Vzz_1e21_V_per_m2": -2.91, "asymmetry": 0.55}, "Ge": {"Vzz_1e21_V_per_m2": -3.73, "asymmetry": 0.41, "isotope": "73Ge", "quadrupole_coupling_size_MHz": 17.7, "highest_NQR_line_MHz": 2.91}, "As": {"Vzz_1e21_V_per_m2": -4.34, "asymmetry": 0.95, "Vzz_axis": "along c (towards a neighbouring Ge)", "isotope": "75As", "quadrupole_coupling_size_MHz": 32.6, "highest_NQR_line_MHz": 18.6}, "P": {"Vzz_1e21_V_per_m2": -1.93, "asymmetry": 0.56}}}, "structure": {"cell": {"a": 5.37, "b": 16.006, "c": 6.082}, "sites": [["Sn", "8c", 0, 0.1686, 0], ["Ge", "4a", 0, 0, 0.4856], ["As", "4a", 0, 0, 0.8987], ["P", "8c", 0, 0.1633, 0.4259]], "relaxed_in": "r²SCAN", "starting_structure": "a calculated one from the Alexandria database"}, "ground_state": {"method": "r²SCAN", "program": "dft", "energy_above_hull_meV_per_atom": 87, "magnetic_order": "none"}, "notes_on_the_results": {"notes": ["By Löwdin's projections, As's p orbital along the axis of Vzz holds 1.18 electrons, and the two across it 1.15 each on average. These counts move charge from anions to cations, so they compare only between sites with like neighbours, and to about 0.03 electron. In our tests an imbalance of under 0.2 electron followed the gradient poorly.", "At Sn, Ge and P, a coarser mesh of k-points may change the gradient by up to a quarter, or by 0.04 × 10²¹ V/m² where it is small.", "Where the asymmetry is near 1, Vzz's sign and axis say little."]}, "run_times": {"this_property": ["r²SCAN single point with electric field gradients, 2 runs (6 atoms): 14 s (1,512 k-points) and 25 s (3,072 k-points) on 16 vCPUs (AMD EPYC).", "r²SCAN single point (6 atoms, 648 k-points): 41 s on 4 vCPUs (AMD EPYC).", "Together these used 13 vCPU-minutes."]}}